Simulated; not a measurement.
{"formula": "LaMg2ZnP3", "space_group": "P6_3/mmc", "property": "surface energy and band edges", "of": {"face": "(1 0 -1 2)", "termination": "half a plane of P, with Mg at 0.34 Å beneath it as cut"}, "method": {"name": "r²SCAN on a slab, with HSE06 for the band edges that are marked so", "program": "dft", "known_error": "In our tests on ten faces, ionisation energies were on average 0.4 eV off in HSE06 and 0.8 in r²SCAN, and up to 1.1 and 1.7 too low (MgO), and seven faces' affinities 0.3 and 0.4 eV off on average, and up to 0.9 and 1.2; the surface energy is untested."}, "notes": ["The band edges are the crystal's own, and leave out the face's states in the gap.", "The cut leaves half of one plane on each side, and a face that ends in a whole plane can have very different values.", "The cut breaks 6.4 La–P (2.99 Å), 4.3 Mg–P (2.61 Å) and 2.1 Zn–P (2.38 Å) bonds per nm², for the two new faces together.", "The slab is bare and stoichiometric. A learned potential (PET-OMat) chose its cut and starting positions, from which r²SCAN relaxed it, with its middle held. A reconstruction may have been missed."], "caution": "Some of these results are doubtful; see the notes after them.", "structure": {"cell": {"a": 4.13, "c": 21.55}, "sites": [["La", "2a", 0, 0, 0], ["Mg", "4f", "1/3", "2/3", 0.6328], ["Zn", "2c", "1/3", "2/3", 0.25], ["P", "2d", "1/3", "2/3", 0.75], ["P", "4f", "1/3", "2/3", 0.0834]], "relaxed_in": "r²SCAN", "starting_structure": "a calculated one, made by putting other elements into a structure from the Materials Project or the Crystallography Open Database and relaxing it with the learned potential PET-OMat", "slab": {"atoms": 70, "thickness_A": 17.0, "surface_cell": {"a": 4.13, "b": 22.71, "gamma": 90.0}}}, "values": {"surface_energy_J_per_m2": 0.9, "ionisation_energy_eV": 4.72, "electron_affinity_eV": 3.92, "ionisation_energy_hse06_eV": 4.98, "electron_affinity_hse06_eV": 3.88, "gap_at_face_eV": 0.6, "empty_surface_states_below_conduction_bottom_eV": 0.2, "tensile_surface_stress_averaged_over_directions_N_per_m": -0.3, "outer_atoms_move_out_from_slab_middle_A": {"P": -0.31}}, "ground_state": {"method": "r²SCAN", "program": "dft", "energy_above_hull_meV_per_atom": 0, "magnetic_order": "none"}, "notes_on_the_results": {"notes": ["Relaxing forms new Zn–P bonds of 2.43 Å in place of severed ones.", "It moves Zn atoms by up to 1.0 Å, so the values are of a face that has rearranged, and may no longer end as it was cut.", "The remaining notes are on the crystal's structure and ground state.", "At its size, the gap in r²SCAN is typically 20 to 40% too narrow, by our tests, and can be under half the real one."]}, "run_times": {"this_property": ["The learned potential PET-OMat, first guess at the structure, which DFT may not use (14 atoms): 9 s on 4 vCPUs (Intel Xeon).", "The learned potential PET-OMat, screening and relaxations of candidate slabs, 4 runs (at most 128 atoms): from 35 s (1 face) to 5.5 min (14 faces) on 16 vCPUs (AMD EPYC), summing to 8.9 min.", "r²SCAN relaxation in a fixed cell, 6 runs (cell with vacuum): from 36 s (42 atoms, 12 k-points, 8 steps) to 80 s (70 atoms, 6 k-points, 6 steps) on 16 vCPUs (Intel Xeon), summing to 5.6 min.", "r²SCAN single point, 16 runs: from 13 s (14 atoms, 784 k-points) to 7.5 min (70 atoms, 42 k-points, cell with vacuum) on 16 vCPUs, summing to 23 min.", "r²SCAN single point, 6 runs: from 11 s (14 atoms, 98 k-points) to 42 s (14 atoms, 140 k-points) on 4 vCPUs (Intel Xeon), summing to 3.1 min.", "r²SCAN single point with band energies, 3 runs (cell with vacuum): from 99 s to 2.5 min (both of those: 70 atoms, 14 k-points, bands at 15 k-points) on 16 vCPUs (Intel Xeon), summing to 6.3 min.", "r²SCAN single point with band energies (14 atoms, 98 k-points, bands at 1 k-point): 11 s on 4 vCPUs (Intel Xeon).", "HSE06 single point with band energies (14 atoms, 98 k-points, bands at 2 k-points): 49 s on 16 vCPUs (Intel Xeon).", "HSE06 single point, 3 runs (cell with vacuum): from 95 s (28 atoms, 12 k-points) to 2.4 min (42 atoms, 4 k-points) on 16 vCPUs (Intel Xeon), summing to 6.0 min.", "Together these used 14 vCPU-hours.", "These runs were for 6 cuts of its faces together."]}}